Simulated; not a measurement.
{"formula": "Ti6VMn2", "space_group": "C2/m", "property": "electric field gradients and quadrupole couplings", "method": {"name": "r²SCAN", "program": "dft", "known_error": "In our tests on 74 crystals, none a known magnet or with a U, 83 quadrupole couplings lay typically 10% from the measured ones, but small ones can be far off, and in four salts with nearly degenerate d orbitals Fe's Mössbauer splittings were mostly 1.6 to 3 times too large."}, "notes": ["The gradients are for atoms at rest. Vzz is the tensor's principal value of largest size. A coupling is the size of eQVzz/h, for the isotope's tabulated quadrupole moment Q (Stone, IAEA, INDC(NDS)-0833, 2021). A site's number counts its element's sites in the structure's order.", "The gradients are those of the magnetic state, whose order, uneven filling of the orbitals or slight distortion can give a site a gradient or an asymmetry that the structure's symmetry forbids. Where it makes a site's atoms differ, the largest is given. An NQR line leaves out the hyperfine field of that order, which would split it.", "The remaining notes are on the crystal's structure and ground state.", "r²SCAN can give a metal moments that are too large, or that the real one lacks, and can choose the wrong order."], "caution": "Some of these results are doubtful; see the notes after them.", "values": {"sites": {"Ti1": {"Vzz_1e21_V_per_m2": 1.52, "asymmetry": 0.51, "isotope": "49Ti", "quadrupole_coupling_size_MHz": 9.09, "highest_NQR_line_MHz": 1.9}, "Ti2": {"Vzz_1e21_V_per_m2": -0.31, "asymmetry": 0.74, "isotope": "49Ti", "quadrupole_coupling_size_MHz": 1.83, "highest_NQR_line_MHz": 0.369}, "Ti3": {"Vzz_1e21_V_per_m2": 2.48, "asymmetry": 0.51, "isotope": "49Ti", "quadrupole_coupling_size_MHz": 14.8, "highest_NQR_line_MHz": 3.09}, "V": {"Vzz_1e21_V_per_m2": 1.39, "asymmetry": 0.39, "Vzz_axis": "at 85° to its shortest bond (to Mn)", "isotope": "51V", "quadrupole_coupling_size_MHz": 1.75, "highest_NQR_line_MHz": 0.369}, "Mn": {"Vzz_1e21_V_per_m2": -0.66, "asymmetry": 0.39, "isotope": "55Mn", "quadrupole_coupling_size_MHz": 5.26, "highest_NQR_line_MHz": 1.53}}}, "structure": {"cell": {"a": 10.237, "b": 3.044, "c": 9.54, "beta": 106.38}, "sites": [["Ti", "4i", 0.0162, 0, 0.3479], ["Ti", "4i", 0.3368, 0, 0.1187], ["Ti", "4i", 0.3088, 0, 0.4083], ["V", "2a", 0, 0, 0], ["Mn", "4i", 0.3509, 0, 0.8062]], "relaxed_in": "r²SCAN", "starting_structure": "a calculated one from the Alexandria database"}, "ground_state": {"method": "r²SCAN", "program": "dft", "energy_above_hull_meV_per_atom": 66, "magnetic_order": "antiferromagnetic"}, "notes_on_the_results": {"notes": ["By Löwdin's projections, V's d orbitals hold 4.00 electrons, and dxy + dx²−y² − (dxz + dyz)/2 − dz² is −0.05, with z along the axis of Vzz. These counts move charge from anions to cations, so they compare only between sites with like neighbours, and to about 0.03 electron. A positive imbalance makes Vzz more positive, but uneven p orbitals, which aren't counted, often outweigh it.", "At Ti1, Ti2, Ti3 and Mn, a coarser mesh of k-points may change the gradient by up to a quarter, or by 0.04 × 10²¹ V/m² where it is small."]}, "run_times": {"this_property": ["r²SCAN single point with electric field gradients, 2 runs (18 atoms, spin-polarised): 96 s (320 k-points) and 3.1 min (672 k-points) on 16 vCPUs.", "r²SCAN single point (18 atoms, 320 k-points, spin-polarised): 1.9 min on 16 vCPUs (AMD EPYC).", "Together these used 1.7 vCPU-hours."]}}